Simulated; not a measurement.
{"formula": "NbNi2Te3", "space_group": "P2_1/m", "property": "one free layer's structure and bands, and the energy to peel it off the crystal", "method": {"name": "r²SCAN+rVV10", "program": "dft", "known_error": "In our tests its exfoliation energies lay within the wide scatter of measurements for three crystals and 35% under the one measurement for a fourth, and of gapless layers only graphene has been compared, whose work function it put 0.3 eV too low."}, "notes": ["The layer's values leave out spin–orbit coupling.", "The shortest contact between the crystal's layers is Te–Te.", "The layer was relaxed with about 14 Å of vacuum between its images, keeping its symmetry, and wasn't tested for distortions or unstable vibrations. Its cell is converged to about 0.3% by its stress, with any steps made between relaxations in fixed cells.", "The space group and the ground state are the bulk crystal's, as are the sizes of the errors in the later notes, though their warnings about the method hold for the layer too."], "values": {"exfoliation_energy_meV_per_Å2": 23.2, "exfoliation_energy_meV_per_atom": 77, "layer_band_gap_eV": 0.0, "layer_states_at_fermi_level_per_eV_per_atom": 0.36, "layer_work_function_eV": 4.75, "layer_magnetic_order": "none", "layer_thickness_between_outermost_nuclei_Å": 3.88, "layer_strain_when_freed_percent": {"least": -1.0, "greatest": 0.1}, "layer_spacing_in_the_crystal_Å": 6.88, "shortest_contact_between_layers_Å": 3.86}, "structure": {"free_layer": {"layer_group_in_its_standard_setting": "p2_1/m11", "cell": {"a": 3.688, "b": 10.673, "gamma": 90.0}, "columns": ["element", "x", "y", "height_Å"], "atoms": [["Ni", 0.75, 0.964, -0.727], ["Ni", 0.75, 0.5914, -0.005], ["Ni", 0.25, 0.4086, 0.005], ["Ni", 0.25, 0.036, 0.727], ["Nb", 0.75, 0.2029, -0.122], ["Nb", 0.25, 0.7971, 0.122], ["Te", 0.25, 0.0783, -1.94], ["Te", 0.75, 0.7501, -1.898], ["Te", 0.75, 0.4109, -1.694], ["Te", 0.25, 0.5891, 1.694], ["Te", 0.25, 0.2499, 1.898], ["Te", 0.75, 0.9217, 1.94]], "relaxed_in": "r²SCAN+rVV10"}, "bulk_crystal": {"cell": {"a": 7.544, "b": 3.727, "c": 10.238, "beta": 108.09}, "sites": [["Ni", "2e", 0.0411, 0.25, 0.4327], ["Ni", "2e", 0.5938, 0.25, 0.0901], ["Nb", "2e", 0.2097, 0.25, 0.6999], ["Te", "2e", 0.5796, 0.25, 0.8391], ["Te", "2e", 0.7234, 0.25, 0.4981], ["Te", "2e", 0.949, 0.25, 0.1686]], "relaxed_in": "r²SCAN+rVV10", "starting_structure": "a calculated one, made by putting other elements into a structure from the Materials Project or the Crystallography Open Database and relaxing it with the learned potential PET-OMat"}}, "ground_state": {"method": "r²SCAN+rVV10", "program": "dft", "energy_above_hull_meV_per_atom": 0, "magnetic_order": "none"}, "run_times": {"this_property": ["r²SCAN+rVV10 single point, 12 runs (12 atoms): from 14 s (90 k-points, cell with vacuum) to 71 s (900 k-points) on 16 vCPUs (Intel Xeon), summing to 8.3 min.", "r²SCAN+rVV10 relaxation in a fixed cell, 4 runs (12 atoms, 90 k-points, cell with vacuum, 5 steps): 19 to 32 s each on 16 vCPUs (Intel Xeon), summing to 1.7 min.", "r²SCAN+rVV10 single point with band energies (12 atoms, 90 k-points, bands at 118 k-points, cell with vacuum): 36 s on 16 vCPUs (Intel Xeon).", "Together these used 2.8 vCPU-hours."]}}